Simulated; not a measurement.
{"formula": "Cs3MnF7", "space_group": "P4/mbm", "property": "relaxed structure and formation energy", "method": {"name": "r²SCAN+U (U = 1.7 eV on Mn)", "program": "dft", "known_error": "On oxides and halides with a U in our tests, it missed measured formation enthalpies by 0.03 eV per atom and volumes by 1% on average. Its competing phases and elements may have used one too. Put on one zero, their energies agreed within 0.13 meV per atom in nine of ten, but about one magnetic run in fifty ended in another state."}, "notes": ["A learned potential took the relaxation's first steps, and DFT finished it. No distortion of lower symmetry was looked for, except any that an order of spins or orbitals brings, so the crystal may be unstable against one.", "The hull is built from a list of measured and predicted phases of these elements, in the same method. Most of those were relaxed by a learned potential and then loosely by DFT, which in a few left the potential's cell as it was.", "The energies of the metals with a U, and of O₂, F₂ and Cl₂, each have a shift that is fitted to measured formation enthalpies.", "In our tests on fluorides of Cr and Co, the method favoured the metal's higher valence by about 0.2 eV per metal atom, which bears on the energy above the hull.", "A label such as Cs1 counts that element's sites, in the structure's order.", "The formation energy is relative to bcc Cs, Mn's fitted energy and F₂'s fitted energy.", "Our list of phases has no other structure of this formula, so none was compared.", "In our tests on five chlorides and bromides, the gap in r²SCAN with a U was up to 1.5 eV too narrow. We have tested no fluoride, whose gap may be several eV too narrow.", "r²SCAN+U can choose the wrong magnetic order, or give one to a crystal that really has none."], "caution": "Some of these results are doubtful; see the notes after them.", "values": {"formation_energy_eV_per_atom": -2.943, "energy_above_hull_meV_per_atom": 0, "band_gap_eV": 2.6, "gap_is_direct": false, "least_direct_gap_eV": 2.61, "density_g_per_cm3": 4.49, "volume_Å3_per_atom": 19.71, "magnetic_order": "ferromagnetic", "kind_of_order_is_decided_in_this_method": false, "net_moment_μB_per_formula_unit": 3.0, "dimensions_of_bonding": 3, "is_polar": false, "nearest_neighbours_Å": {"Mn–F": 1.81, "Cs–F": 2.99}, "neighbours": {"Cs1": "14 F (2 at 3.12, 4 at 3.16 and 8 at 3.63 Å)", "Cs2": "10 F at 2.99 to 3.17 Å", "Mn": "6 F (2 at 1.81 and 4 at 1.82 Å) [MnF₆ octahedron]", "F1": "6 Cs (4 at 3.03 and 2 at 3.12 Å)", "F2": "1 Mn at 1.81 Å and 4 Cs (2 at 3.15 and 2 at 3.16 Å)", "F3": "1 Mn at 1.82 Å and 5 Cs (1 at 2.99, 2 at 3.17 and 2 at 3.63 Å)"}, "shortest_distances_of_other_pairs_Å": {"Cs–Mn": 3.85}, "lowest_mixture_of_other_formulas": [{"formula": "Cs2MnF6", "space_group": "Fm-3m", "share_of_atoms": 0.818, "formation_energy_eV_per_atom": -2.954, "structure_is_from": "the Materials Project"}, {"formula": "CsF", "space_group": "Fm-3m", "share_of_atoms": 0.182, "formation_energy_eV_per_atom": -2.867, "structure_is_from": "the Materials Project"}], "energy_above_that_mixture_meV_per_atom": -5}, "measured": ["Measured at an unlisted temperature: a = 8.369 Å and c = 6.233 Å (Hofmann and Hoppe, Zeitschrift für anorganische und allgemeine Chemie 458, 151, 1979; COD 1531507). The relaxed volume is 0.7% smaller. In the measured cell, the relaxed fractional coordinates put every atom within 0.05 Å of its measured place.", "Measured: volume 19.84 Å³/atom (diffraction)."], "structure": {"cell": {"a": 8.337, "c": 6.24}, "sites": [["Cs", "2a", 0, 0, 0], ["Cs", "4h", 0.1914, 0.6914, 0.5], ["Mn", "2d", 0, 0.5, 0], ["F", "2b", 0, 0, 0.5], ["F", "4g", 0.1537, 0.6537, 0], ["F", "8k", 0.3919, 0.8919, 0.2072]], "relaxed_in": "r²SCAN+U (U = 1.7 eV on Mn)", "before_relaxation": {"source": "a measured one from the Crystallography Open Database", "space_group": "P4/mbm", "cell": {"a": 8.369, "c": 6.233}, "sites": [["Cs", "2a", 0, 0, 0], ["Cs", "4h", 0.195, 0.695, 0.5], ["Mn", "2d", 0, 0.5, 0], ["F", "2b", 0, 0, 0.5], ["F", "4g", 0.1572, 0.6572, 0], ["F", "8k", 0.3889, 0.8889, 0.211]]}}, "notes_on_the_results": {"notes": ["The lowest orders that were compared lie within 1 meV per magnetic atom of each other, so in this method the crystal would order only below about 10 K, if at all, unless other pairs of spins couple more strongly.", "The relaxed crystal is itself among the listed phases, one from the Materials Project, and the Materials Project or the COD lists a sample in its space group.", "The magnetic order is undecided, since the lowest states are too close to rank with confidence.", "Occupations of the d shells' natural orbitals, out of 1 for each spin, with U = 1.7 eV on Mn: Mn, majority 0.99 × 3, 0.41, 0.40 and minority 0.29 × 2, 0.13 × 3.", "The band gap runs from the top of the valence bands at Γ in the minority spin to the bottom of the conduction bands at Z in the other. The least direct gap within one spin lies at Z."]}, "run_times": {"relaxation_and_ground_state": ["r²SCAN+U single point, 6 runs (22 atoms): from 12 s (24 k-points, light settings) to 36 s (32 k-points, spin-polarised, light settings) on 4 vCPUs (AMD EPYC), summing to 2.5 min.", "r²SCAN+U single point, 8 runs (spin-polarised): from 9 s (44 atoms, 18 k-points, light settings) to 37 s (44 atoms, 64 k-points) on 16 vCPUs (AMD EPYC), summing to 2.5 min.", "r²SCAN+U relaxation (22 atoms, 24 k-points, spin-polarised, 5 steps): 16 s on 16 vCPUs (AMD EPYC).", "r²SCAN+U single point with band energies, 2 runs (22 atoms, 128 k-points, spin-polarised): 19 s (bands at 20 k-points) and 34 s (bands at 58 k-points) on 16 vCPUs (AMD EPYC).", "Together these used 68 vCPU-minutes."]}}